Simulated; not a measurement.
{"material": "amorphous SiO₂/largely crystalline HfO₂ with an oxide layer of 75% Be and 25% Ta", "family": "dipole layers between amorphous silica and largely crystalline hafnia", "design": {"dopant": "Be", "codopant": "Ta", "share": 25}, "added_cations_1e14_per_cm2": {"Be": 5.44, "Ta": 1.81}, "method": "Learned potentials made this structure. NEP89 quenched the two films, and PET-MAD relaxed them, and then, with every mass set to 25 u, melted the middle of the stack at 5000 K, held it at 3200 K for 4.5 ps, cooled it to 1400 K in 9 ps and then to 100 K, and relaxed it. r²SCAN at 500 eV (PAW, Γ point, dipole correction) then relaxed it for up to 12 steps, towards 0.12 eV/Å. Atoms tagged 0 stayed where the potentials put them, and those tagged 2 moved as one body. The undoped stacks' and crystalline oxides' values were calculated beforehand in the DFT code, with the same PAW files. A threshold shift is the vacuum step of a blank, which is the same stack with a layer of HfO₂, less this stack's.", "check_against_measurements": "This method missed its check: for six elements, differences between mean shifts were 0.32 V off, where 0.25 was allowed and predicting no change gives 0.44. That supports a large change's direction, and not its size. The other quantities are unchecked. No measured shift was compared for Be.", "limits": "There is no silicon channel, gate metal or fixed charge, and the layer was put at the interface by hand. The potentials have no explicit long-range electrostatics. PET-MAD's energies favour large dipoles more than r²SCAN's do, so it probably exaggerates differences between layers. The slab's free faces can set its gap. The melt's height is fixed by an assumed volume for each oxide, which the added thickness mostly repeats.", "note": "This is one small glass. Its step scatters from glass to glass by 0.6 to 1.2 V, depending on the layer, so only the mean of many is a prediction. A state's shares are as the DFT code divides it among the atoms, and another division would give other shares.", "zero_of_the_shifts": "The blank only adds HfO₂ to HfO₂, which should shift nothing, yet its vacuum step lies 0.26 ± 0.05 V from that of the stack with no layer, for an unknown cause. So the zero of these shifts is unsure by about that much, and those from the blank were mostly more negative than the measured ones.", "threshold_shift_of_all_cells_V": {"mean": 0.172, "standard_error": 0.075, "cells": 128, "mean_from_the_stack_with_no_layer": 0.437}, "r2SCAN": {"vacuum_step_hafnia_less_silica_eV": -1.564, "slab_gap_eV": 4.311, "highest_filled_state_shares": {"Si": 0.0, "O": 0.96, "Hf": 0.04, "Be": 0.0, "Ta": 0.0}, "lowest_empty_state_shares": {"Si": 0.0, "O": 0.4, "Hf": 0.58, "Be": 0.0, "Ta": 0.02}, "threshold_shift_V": 0.602, "largest_force_left_eV_per_angstrom": 0.194, "dopants": {"Be": {"effective_coordination_number": 2.86, "oxygen_bond_angstrom": 1.541, "share_of_its_oxygens_on_Si": 0.59, "share_of_its_oxygens_on_Hf": 0.47}, "Ta": {"effective_coordination_number": 4.83, "oxygen_bond_angstrom": 1.927, "share_of_its_oxygens_on_Si": 0.0, "share_of_its_oxygens_on_Hf": 0.78}}, "Si_O_Si_bridges": 43, "oxygens_on_one_Si": 10, "O_O_bonds": 0}, "structure_from_the_learned_potentials": {"cell_angstrom": [10.5, 10.5, 28.0], "elements": "Si O Si O O Si Si O Si O O O O Si O Si O O O O Si O Si O O Si Si Si O O O O Si O O Si O O O Si O O O Si O Si O O O O O O O Si Si O O O O O O O Si Si Si O Si O O Si O O Hf Hf Hf Hf Hf O O O Hf Hf O Hf Hf O O O O O O Hf O O O O O O Hf Hf O Hf O O O O O O Hf O O O Hf O Hf O Hf Hf O O O O O Hf O Hf O O O O O Hf Hf O Hf Hf O O O O O O O O Be Be Be O Ta O O O O O Be O Be O O Ta O O Be", "tags": "1111001010010000000001011110000101010010101000101011001100011111111100112221222221112211211212121111121211121212221211212212121212211221211121221111111111111111111", "positions_angstrom": [[6.932, 4.75, 8.952], [2.842, 3.413, 10.439], [9.54, 2.987, 13.163], [8.765, 6.845, 11.719], [0.617, 8.298, 5.657], [5.634, 7.336, 8.337], [4.346, 4.079, 10.663], [6.863, 6.361, 8.787], [1.084, 0.909, 12.794], [8.092, 10.269, 7.733], [0.619, 5.64, 5.792], [4.894, 7.927, 9.617], [3.835, 1.949, 5.166], [0.667, 4.243, 6.623], [4.625, 6.351, 7.511], [8.202, 0.136, 6.139], [4.425, 3.103, 7.408], [7.179, 9.641, 5.327], [0.771, 4.534, 8.221], [8.822, 2.155, 8.367], [4.677, 1.736, 8.246], [5.508, 4.128, 9.509], [8.435, 2.931, 7.0], [2.746, 9.463, 9.627], [4.972, 5.467, 13.692], [2.689, 6.394, 11.494], [2.574, 1.777, 10.369], [1.352, 7.004, 6.253], [7.817, 1.752, 6.016], [5.42, 7.312, 5.165], [9.778, 3.491, 6.3], [0.136, 8.936, 10.146], [3.579, 0.453, 5.81], [5.043, 3.423, 11.987], [2.006, 3.444, 6.19], [3.947, 8.858, 10.552], [9.753, 10.49, 5.658], [1.272, 7.04, 7.886], [3.102, 7.946, 11.626], [5.799, 8.831, 5.731], [4.988, 9.747, 11.394], [2.869, 7.014, 5.704], [0.497, 2.336, 13.325], [7.788, 0.97, 8.782], [6.238, 1.427, 8.57], [0.658, 9.84, 6.154], [8.051, 4.524, 10.103], [2.009, 0.063, 5.6], [9.773, 6.464, 9.455], [0.725, 9.852, 7.764], [8.206, 0.631, 10.282], [10.274, 0.256, 12.064], [3.978, 0.544, 7.388], [3.627, 3.347, 6.012], [8.449, 5.22, 11.506], [1.318, 1.047, 9.615], [5.976, 8.555, 7.324], [4.214, 4.76, 5.413], [7.401, 4.099, 7.523], [2.293, 5.914, 13.013], [8.02, 6.066, 14.773], [4.018, 1.482, 9.698], [5.853, 4.292, 13.115], [0.716, 5.99, 8.993], [8.68, 0.409, 11.792], [4.027, 5.613, 11.022], [1.177, 9.878, 9.326], [6.224, 3.201, 14.294], [4.566, 9.791, 5.249], [4.319, 6.324, 5.909], [8.371, 1.836, 12.651], [1.591, 6.072, 10.367], [6.738, 4.506, 21.303], [9.325, 2.753, 22.402], [4.075, 9.755, 22.394], [8.067, 7.646, 13.63], [9.327, 9.752, 22.399], [8.178, 1.006, 22.827], [5.329, 6.254, 20.818], [2.607, 6.255, 21.014], [1.491, 4.506, 21.306], [5.059, 6.165, 18.763], [8.76, 3.114, 14.579], [0.515, 2.701, 18.648], [9.324, 6.252, 22.401], [5.369, 4.509, 22.778], [9.325, 1.414, 18.68], [0.349, 10.332, 16.818], [0.118, 8.008, 22.768], [3.989, 4.415, 18.673], [5.822, 9.443, 17.076], [1.491, 8.006, 21.298], [6.632, 4.336, 19.21], [8.177, 4.506, 22.83], [8.672, 9.004, 18.276], [0.118, 4.501, 22.775], [0.065, 4.962, 15.198], [0.909, 8.102, 19.088], [0.488, 9.123, 15.321], [2.998, 4.059, 16.894], [7.283, 3.315, 16.676], [6.74, 8.001, 21.299], [2.041, 5.871, 17.121], [2.604, 2.758, 21.018], [6.544, 1.396, 19.042], [1.72, 2.684, 17.097], [6.116, 6.429, 17.142], [0.08, 2.748, 20.82], [4.823, 2.426, 18.796], [7.859, 6.252, 21.008], [0.315, 7.447, 16.392], [5.325, 2.764, 20.818], [6.741, 1.006, 21.3], [2.604, 9.756, 21.006], [10.357, 10.022, 18.68], [5.367, 1.007, 22.766], [7.903, 2.874, 18.515], [4.808, 9.441, 18.791], [8.178, 7.999, 22.827], [4.732, 2.871, 16.743], [7.854, 2.757, 21.013], [2.928, 8.009, 22.825], [2.946, 4.741, 15.053], [4.075, 2.757, 22.404], [3.932, 0.724, 18.722], [1.489, 1.005, 21.3], [3.851, 7.755, 18.694], [2.928, 1.004, 22.825], [9.753, 8.518, 13.941], [0.077, 9.757, 20.814], [5.369, 8.006, 22.771], [1.52, 6.246, 15.152], [8.787, 4.72, 15.957], [2.927, 4.509, 22.835], [4.076, 6.256, 22.404], [0.416, 6.377, 18.312], [5.327, 9.751, 20.811], [4.247, 10.041, 14.742], [7.638, 8.516, 15.65], [1.194, 4.575, 19.2], [0.084, 6.251, 20.821], [1.294, 0.934, 19.265], [0.118, 1.001, 22.774], [7.851, 9.753, 21.017], [2.907, 9.509, 14.278], [5.974, 3.134, 15.872], [6.18, 9.417, 12.235], [9.54, 3.907, 17.828], [6.014, 9.744, 15.17], [7.759, 9.684, 12.278], [1.61, 10.437, 13.983], [6.443, 7.944, 19.169], [2.242, 8.199, 14.805], [2.385, 1.209, 11.888], [9.79, 7.653, 10.389], [6.162, 8.558, 13.6], [7.46, 2.136, 14.187], [7.148, 4.988, 12.453], [6.922, 0.797, 14.831], [7.553, 7.764, 17.429], [9.606, 4.271, 12.192], [8.853, 6.356, 17.59], [3.517, 5.26, 13.75]]}, "structure_after_r2SCAN": {"cell_angstrom": [10.5, 10.5, 28.0], "elements": "Si O Si O O Si Si O Si O O O O Si O Si O O O O Si O Si O O Si Si Si O O O O Si O O Si O O O Si O O O Si O Si O O O O O O O Si Si O O O O O O O Si Si Si O Si O O Si O O Hf Hf Hf Hf Hf O O O Hf Hf O Hf Hf O O O O O O Hf O O O O O O Hf Hf O Hf O O O O O O Hf O O O Hf O Hf O Hf Hf O O O O O Hf O Hf O O O O O Hf Hf O Hf Hf O O O O O O O O Be Be Be O Ta O O O O O Be O Be O O Ta O O Be", "tags": "1111001010010000000001011110000101010010101000101011001100011111111100112221222221112211211212121111121211121212221211212212121212211221211121221111111111111111111", "positions_angstrom": [[6.92, 4.747, 8.965], [2.746, 3.516, 10.276], [9.363, 2.911, 13.28], [8.255, 6.569, 11.966], [0.617, 8.298, 5.657], [5.634, 7.336, 8.337], [4.25, 4.113, 10.631], [6.863, 6.361, 8.787], [0.985, 0.966, 12.813], [8.092, 10.269, 7.733], [0.619, 5.64, 5.792], [4.883, 7.933, 9.606], [3.835, 1.949, 5.166], [0.667, 4.243, 6.623], [4.625, 6.351, 7.511], [8.202, 0.136, 6.139], [4.425, 3.103, 7.408], [7.179, 9.641, 5.327], [0.771, 4.534, 8.221], [8.822, 2.155, 8.367], [4.677, 1.736, 8.246], [5.485, 4.161, 9.55], [8.435, 2.931, 7.0], [2.806, 9.563, 9.589], [4.825, 5.284, 13.715], [2.639, 6.445, 11.495], [2.54, 1.893, 10.337], [1.352, 7.004, 6.253], [7.817, 1.752, 6.016], [5.42, 7.312, 5.165], [9.778, 3.491, 6.3], [0.216, 9.153, 10.113], [3.579, 0.453, 5.81], [4.701, 3.294, 11.968], [2.006, 3.444, 6.19], [3.959, 8.893, 10.53], [9.753, 10.49, 5.658], [1.272, 7.04, 7.886], [3.062, 7.998, 11.568], [5.799, 8.831, 5.731], [4.992, 9.78, 11.371], [2.869, 7.014, 5.704], [0.333, 2.294, 13.495], [7.788, 0.97, 8.782], [6.238, 1.427, 8.57], [0.658, 9.84, 6.154], [8.03, 4.501, 10.117], [2.009, 0.063, 5.6], [9.762, 6.584, 9.393], [0.725, 9.852, 7.764], [8.163, 0.617, 10.291], [10.21, 0.284, 12.053], [3.978, 0.544, 7.388], [3.627, 3.347, 6.012], [8.2, 4.991, 11.65], [1.347, 1.165, 9.501], [5.976, 8.555, 7.324], [4.214, 4.76, 5.413], [7.401, 4.099, 7.523], [2.202, 6.021, 13.013], [7.645, 5.974, 14.78], [4.002, 1.552, 9.71], [5.572, 4.015, 13.147], [0.701, 5.988, 8.988], [8.608, 0.384, 11.812], [3.976, 5.644, 11.043], [1.276, 10.027, 9.265], [5.891, 2.948, 14.357], [4.566, 9.791, 5.249], [4.319, 6.324, 5.909], [8.249, 1.743, 12.73], [1.538, 6.099, 10.372], [6.342, 4.585, 21.359], [8.929, 2.832, 22.457], [3.679, 9.834, 22.45], [7.898, 7.568, 13.679], [8.931, 9.832, 22.455], [7.782, 1.086, 22.883], [4.932, 6.333, 20.874], [2.211, 6.334, 21.07], [1.095, 4.585, 21.361], [4.706, 6.237, 18.805], [8.529, 3.069, 14.667], [0.15, 2.787, 18.696], [8.928, 6.331, 22.457], [4.973, 4.588, 22.834], [8.962, 1.46, 18.736], [-0.04, 10.382, 16.821], [-0.278, 8.087, 22.823], [3.633, 4.481, 18.68], [5.607, 9.436, 17.119], [1.095, 8.085, 21.354], [6.262, 4.392, 19.262], [7.781, 4.585, 22.885], [8.352, 9.028, 18.395], [-0.278, 4.58, 22.831], [-0.233, 5.072, 15.259], [0.595, 8.189, 19.153], [0.287, 9.193, 15.336], [2.674, 4.09, 16.893], [6.939, 3.323, 16.711], [6.344, 8.08, 21.355], [1.758, 5.904, 17.14], [2.208, 2.837, 21.073], [6.162, 1.442, 19.102], [1.35, 2.767, 17.142], [5.818, 6.47, 17.221], [-0.316, 2.827, 20.875], [4.449, 2.488, 18.851], [7.463, 6.331, 21.063], [0.126, 7.558, 16.465], [4.929, 2.843, 20.874], [6.345, 1.085, 21.355], [2.208, 9.836, 21.062], [10.022, 10.094, 18.708], [4.971, 1.086, 22.822], [7.537, 2.916, 18.567], [4.525, 9.521, 18.81], [7.782, 8.078, 22.883], [4.392, 2.877, 16.792], [7.458, 2.837, 21.069], [2.532, 8.089, 22.88], [2.692, 4.824, 15.072], [3.679, 2.836, 22.46], [3.586, 0.773, 18.743], [1.093, 1.085, 21.356], [3.542, 7.861, 18.689], [2.532, 1.083, 22.881], [9.675, 8.307, 13.996], [-0.319, 9.836, 20.87], [4.972, 8.085, 22.826], [1.258, 6.324, 15.168], [8.488, 4.731, 15.997], [2.531, 4.588, 22.89], [3.68, 6.335, 22.459], [0.141, 6.485, 18.312], [4.931, 9.831, 20.867], [4.106, 10.073, 14.765], [7.438, 8.462, 15.716], [0.819, 4.658, 19.251], [-0.312, 6.33, 20.876], [0.93, 1.018, 19.314], [-0.278, 1.08, 22.829], [7.455, 9.832, 21.073], [2.749, 9.539, 14.365], [5.641, 3.065, 15.921], [6.141, 9.417, 12.256], [9.157, 3.939, 17.887], [5.857, 9.708, 15.207], [7.724, 9.627, 12.282], [1.5, 10.45, 13.968], [6.1, 7.997, 19.243], [2.079, 8.256, 14.922], [2.23, 1.372, 11.861], [9.949, 7.949, 9.891], [6.037, 8.573, 13.607], [7.256, 2.068, 14.309], [6.967, 4.356, 12.465], [6.866, 0.697, 14.933], [7.26, 7.799, 17.507], [9.477, 4.166, 12.283], [8.593, 6.41, 17.584], [3.353, 5.321, 13.804]]}, "run_times": ["melt and quench of 2 cells with the learned potential PET-MAD, 64 runs (163 atoms): 3,108 to 7,064 s each on 4 vCPUs (AMD EPYC).", "r²SCAN relaxation, 128 runs (163 atoms): 104 to 1,560 s each on 16 vCPUs (AMD EPYC, Intel Xeon).", "HSE06 single point, 4 runs (163 atoms): 369 to 661 s each on 16 vCPUs (AMD EPYC, Intel Xeon)."]}